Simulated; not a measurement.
{"formula": "La2AuGe2", "space_group": "C2/m", "property": "orbital make-up of the electronic states", "method": {"name": "r²SCAN, with Löwdin's projections of the states", "program": "our DFT code", "known_error": "In our tests on 61 crystals, our DFT code and VASP agreed within 0.05 eV on a centre and 1 point on a share nine times in ten, but another choice of orbitals often changes a share by 10 to 60% of itself, and typically moves a centre by 0.1 eV, or by 0.3 for an early metal's d and 0.7 for a metal's p."}, "notes": ["Our DFT code projects the states on free atoms' orbitals, made orthogonal by Löwdin's method, and our own script averages over energy, so counts and shares are approximate.", "A shell's centre is the mean energy of the middle 80% of its filled states, over all its element's atoms, and its marks are the means around their 10% and 90% points. Its count includes its share of the bonds, so a formally empty shell has one too.", "Energies are from the Fermi level, and states are counted down to −12 eV, or −17 for La 5d, Ge 4s and Ge 4p. A shell may have gaps between its marks, so its centre is a mean and needn't be a level. Weight in a distant band can pull a mark far out, and the centre too.", "Densities of states are of both spins, and are converged to about 5%, except beside narrow peaks and in dips. Those at the Fermi level are averaged over about 0.1 eV, so beside a steep edge they take in its tail.", "The rest of the states lies in shells that aren't named, such as most elements' outer s, or in no orbital, as between the atoms. Most metals' empty p shells aren't projected on, so their neighbours' counts and shares take in part of that weight.", "The d shell of La is wide enough to take in part of the neighbours' states, so its weight in the filled states and at the Fermi level can be too high.", "The f shell of La is empty in the free atom, so its count is mixed in from other states, and its weight in the filled states and at the Fermi level depends much on the projection.", "These states are calculated without spin–orbit coupling, which would split Au 5d.", "The remaining notes are on the crystal's structure and ground state.", "r²SCAN can give a metal moments that are too large, or that the real one lacks, and can choose the wrong order."], "caution": "The crystal's structure or ground state is in some doubt; see the notes after the results.", "structure": {"cell": {"a": 11.37, "b": 4.517, "c": 11.26, "beta": 118.91}, "sites": [["La", "4i", 0.1003, 0, 0.4054], ["La", "4i", 0.289, 0, 0.8467], ["Au", "4i", 0.4402, 0, 0.1845], ["Ge", "4i", 0.0527, 0, 0.9254], ["Ge", "4i", 0.3819, 0, 0.389]], "relaxed_in": "r²SCAN", "starting_structure": "a calculated one from the Alexandria database"}, "values": {"filled_shells": {"La 5d": {"electrons_per_atom": 2.1, "centre_eV": -2.31, "lower_mark_eV": -7.2, "upper_mark_eV": -0.3}, "La 4f": {"electrons_per_atom": 0.2, "centre_eV": -1.82, "lower_mark_eV": -5.7, "upper_mark_eV": -0.3}, "Au 5d": {"electrons_per_atom": 9.5, "centre_eV": -5.29, "lower_mark_eV": -6.1, "upper_mark_eV": -4.3}, "Ge 4s": {"electrons_per_atom": 1.4, "centre_eV": -8.61, "lower_mark_eV": -10.3, "upper_mark_eV": -4.1}, "Ge 4p": {"electrons_per_atom": 2.9, "centre_eV": -2.56, "lower_mark_eV": -6.0, "upper_mark_eV": -0.9}}, "states_at_the_fermi_level_per_eV_per_atom": 0.35, "mean_states_per_eV_per_atom_in_ranges_from_the_fermi_level": {"−1.5 to 0 eV": 0.51, "−0.3 to 0 eV": 0.44, "0 to 0.3 eV": 0.64, "0 to 1.5 eV": 0.66}, "shares_at_the_fermi_level_percent": {"La 5d": 61, "Ge 4p": 17, "La 4f": 6, "Au 5d": 3, "Ge 4s": 2, "the rest": 10}, "states_at_the_fermi_level_per_eV_per_atom_of_its_element": {"La 5d": 0.54, "La 4f": 0.055, "Au 5d": 0.058, "Ge 4s": 0.018, "Ge 4p": 0.15}}, "ground_state": {"method": "r²SCAN", "program": "our DFT code", "energy_above_hull_meV_per_atom": 43, "magnetic_order": "antiferromagnetic", "kind_of_order_is_decided_in_this_method": false}, "notes_on_the_results": {"notes": ["Within 1.5 eV of the Fermi level the density of states, per eV and atom and averaged over about 0.1 eV, is highest (1.25) at the upper end of that range. Within 1.5 eV of the Fermi level it is lowest (0.34) at −0.55 eV.", "The remaining notes are on the crystal's structure and ground state.", "The magnetic order is undecided, since the lowest states are too close to rank with confidence."]}, "run_times": {"this_property": ["Our DFT code, r²SCAN single point with density of states (20 atoms, 243 k-points, 1,024-point k-mesh for the density of states, spin-polarised): 4.8 min on 16 vCPUs (AMD EPYC)."]}}